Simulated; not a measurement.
{"formula": "DyVO4", "space_group": "I4_1/amd", "property": "refractive index and optical absorption", "method": {"name": "r²SCAN by independent particles, moved to HSE06's gap, without excitons, local fields, phonons or spin–orbit coupling", "program": "our DFT code"}, "notes": ["The 4f electrons of Dy are held in the core, so every transition from or to them is missing, and the real crystal can absorb light below these onsets.", "The onsets share the error of HSE06's gap. In our tests on 35 oxides of early transition metals to which it gave over 4 eV, HSE06's gap was always wider than the measured one, mostly an edge of absorption, by 1.0 eV on average.", "The remaining notes are on the crystal's structure and ground state.", "Dy is calculated as trivalent, with its 4f electrons held in the core, so their moment and levels are left out. Its PAW file is pslibrary's, regenerated with an added f projector that was set by agreement with VASP.", "The gap in r²SCAN is usually too narrow, but the 4f levels that are left out, above all Pr's and Tb's, can really lie inside a wide gap, and make the real one narrower still."], "caution": "The crystal's structure or ground state is in some doubt; see the notes after the results.", "values": {"refractive_index_at_long_wavelengths": 2.03, "electronic_permittivity": 4.13, "refractive_index_at_589_nm": 2.08, "refractive_index_at_589_nm_by_polarisation": {"across c": 2.02, "along c": 2.2}, "birefringence_at_long_wavelengths": 0.17, "birefringence_at_589_nm": 0.185, "abbe_number": 29, "onset_of_direct_absorption_at_1_per_μm_eV": 4.84, "onset_above_band_gap_eV": 0.35, "onset_of_direct_absorption_at_10_per_μm_eV": 5.24, "direct_absorption_at_589_nm_per_μm": 0, "efficiency_of_an_ideal_solar_cell_0.5_μm_thick_by_direct_absorption_percent": 0.0}, "structure": {"origin_choice": 2, "cell": {"a": 7.122, "c": 6.269}, "sites": [["Dy", "4a", 0, 0.75, 0.125], ["V", "4b", 0, 0.25, 0.375], ["O", "16h", 0, 0.066, 0.2008]], "relaxed_in": "r²SCAN", "starting_structure": "a measured one from the Crystallography Open Database"}, "measured": ["The measured optical gap is about 3.72 eV, at an unstated temperature, by diffuse reflectance, on a polycrystal, taken here to be of the form with space group I4_1/amd (Robinson et al., The Journal of Physical Chemistry C, 2019). The calculation holds the 4f electrons of Dy in the core, and so leaves out their levels, which may set a measured gap.", "A measured optical gap includes the effect of vibrations, which usually narrow it, by as much as 1 eV in the widest gaps. The exciton's binding lowers it too, and only some calculations include that. It can lie above a calculated one where the gap is indirect or forbidden, or where it is read from a Tauc plot, which depends on the kind of transition that is assumed."], "ground_state": {"method": "r²SCAN", "program": "our DFT code", "energy_above_hull_meV_per_atom": 0, "magnetic_order_without_4f_moments": "none"}, "notes_on_the_results": {"notes": ["Every transition is moved up by 1.15 eV, which makes the least direct gap 4.49 eV, as in HSE06. That is also its band gap.", "The transition across r²SCAN's least direct gap, at Γ, is forbidden or nearly so: its Kane energy 2|p|²/m is under 0.01 eV. The first transition at that point whose mean Kane energy is 1 eV or more lies 0.44 eV higher.", "Direct absorption that is under 1 per μm, but can still matter in a thick piece, begins at the least direct gap of 4.49 eV.", "The polarisations' onsets lie close together: their spread, from where one reaches 1 per μm to where all do, is 0.07 eV.", "Up to 11 eV, the mean ε₂, smoothed, has peaks of 5.8 at 5.6 eV, 4.0 at 6.3 eV, 6.6 at 8.1 eV and 5.0 at 10.8 eV.", "The remaining notes are on the crystal's structure and ground state.", "Learned potentials relaxed some other structures of this formula and put them higher, and DFT didn't calculate them, so one may still be lower."], "on_the_method": {"known_error": "We have no test with 4f electrons held in the core, and in our tests on 54 other crystals with direct gaps over 1.2 eV, it missed the refractive index measured below the gap by 3% on average."}}, "run_times": {"this_property": ["Our DFT code, HSE06 single point with band energies (12 atoms, 32 k-points, bands at 1 k-point): 18 s on 16 vCPUs (AMD EPYC).", "Our DFT code, r²SCAN single point with independent-particle optics, 2 runs (12 atoms, 5×5×5 k-mesh): 8 s (1 k-point for the optics, 40 empty bands) and 69 s (56 empty bands) on 4 vCPUs (AMD EPYC).", "Together these used 9.9 vCPU-minutes."]}}